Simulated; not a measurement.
{"formula": "DyMgIn", "space_group": "P-62m", "property": "surface energy and work function", "of": {"face": "(1 0 -1 0)", "terminations": ["Mg, with In at 0.60 Å beneath it as cut", "DyMgIn, with Mg at 1.57 Å beneath it as cut"]}, "method": {"name": "r²SCAN on a slab", "program": "our DFT code", "known_error": "In our r²SCAN tests, work functions were 0.2 eV too low on average and up to 0.7 (37 faces of 16 crystals), and five elements' mean surface energies within 21% of measurement; compounds' are untested."}, "notes": ["The surface stress is rough: in our test on one face of a metal, it went from 0.8 to 1.9 N/m with the mesh and the thickness.", "The cut breaks 11.5 Dy–Mg (3.66 Å), 8.6 Dy–In (3.22 to 3.26 Å), 8.6 Mg–In (2.91 to 2.95 Å), 5.7 Dy–Dy (3.84 Å) and 5.7 Mg–Mg (3.13 Å) bonds per nm², for the two new faces together.", "The slab's two sides differ, so its energy and stress are their means, and any pair of numbers is in the order of the terminations.", "The slab is bare and stoichiometric. A learned potential (PET-OMat) chose its cut and starting positions, from which r²SCAN relaxed it, with its middle held. A reconstruction may have been missed, and no other thickness was tried.", "The remaining notes are on the crystal's structure and ground state.", "Dy is calculated as trivalent, with its 4f electrons held in the core, so their moment and levels are left out. Its PAW file is pslibrary's, regenerated with an added f projector that was set by agreement with VASP."], "caution": "The crystal's structure or ground state is in some doubt; see the notes after the results.", "structure": {"cell": {"a": 7.496, "c": 4.658}, "sites": [["Dy", "3f", 0.4348, 0, 0], ["Mg", "3g", 0.7587, 0, 0.5], ["In", "1a", 0, 0, 0], ["In", "2d", "1/3", "2/3", 0.5]], "relaxed_in": "r²SCAN", "starting_structure": "a calculated one from the Materials Project", "slab": {"atoms": 18, "thickness_A": 13.0, "surface_cell": {"a": 4.66, "b": 7.5, "gamma": 90.0}}}, "values": {"mean_surface_energy_J_per_m2": 1.25, "work_function_eV": [3.95, 3.6], "mean_tensile_surface_stress_averaged_over_directions_N_per_m": 0.6, "outer_atoms_move_out_from_slab_middle_A": [{"Mg": 0.01}, {"Dy": -0.2, "Mg": -0.11, "In": 0.08}]}, "ground_state": {"method": "r²SCAN", "program": "our DFT code", "energy_above_hull_meV_per_atom": 0, "magnetic_order_without_4f_moments": "none"}, "notes_on_the_results": {"notes": ["Another cut of this face gives 1.21 J/m², as the mean of its two sides.", "The remaining notes are on the crystal's structure and ground state.", "Learned potentials relaxed some other structures of this formula and put them higher, and DFT didn't calculate them, so one may still be lower."]}, "run_times": {"this_property": ["The learned potential PET-OMat, first guess at the structure, which DFT may not use (9 atoms): 10 s on 4 vCPUs (AMD EPYC).", "The learned potential PET-OMat, screening and relaxations of candidate slabs, 3 runs (at most 112 atoms): from 26 s (1 face) to 3.0 min (11 faces) on 16 vCPUs, summing to 4.3 min.", "Our DFT code, r²SCAN relaxation in a fixed cell, 4 runs (cell with vacuum): from 30 s (27 atoms, 25 k-points, 4 steps) to 60 s (36 atoms, 25 k-points, 4 steps) on 16 vCPUs (AMD EPYC), summing to 2.6 min.", "Our DFT code, r²SCAN single point, 4 runs (cell with vacuum): from 30 s (18 atoms, 96 k-points) to 61 s (36 atoms, 49 k-points) on 16 vCPUs (AMD EPYC), summing to 3.0 min.", "Our DFT code, r²SCAN single point, 3 runs (9 atoms): from 38 s (896 k-points) to 2.1 min (960 k-points) on 4 vCPUs (AMD EPYC), summing to 4.8 min.", "Together these used 3.0 vCPU-hours.", "These runs were for 4 cuts of its faces together."]}}